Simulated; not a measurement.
{"formula": "Cd2PaPuO8", "space_group": "Cmmm", "property": "magnetic ordering temperature, exchange couplings and magnons", "method": {"name": "r²SCAN fit to collinear orders' energies, with a classical Monte Carlo", "program": "The DFT code and UppASD 6.0.2", "known_error": "Our tests had too few crystals with such spins to give its error."}, "notes": ["These values belong to the calculated collinear order, which may well not be the real one, and another order would have others.", "The couplings are from the energies of collinear orders, with the relaxed crystal held. 10 runs were made, in cells of up to 24 atoms. The k-meshes have 30 to 36 points.", "The Curie–Weiss temperature is much rougher than an ordering temperature, and can have the wrong sign where couplings compete.", "With the same couplings, quantum spins S would have mean-field and Curie–Weiss temperatures (S + 1)/S times as large as these classical ones.", "The remaining notes are on the crystal's structure and ground state.", "Few compounds of Pa have been made, so a missing competing phase is likelier than usual.", "A partly filled 5f shell has several states in r²SCAN, and a calculation can end in one that is up to 0.1 eV per atom above the lowest, with another gap and another ranking of the magnetic orders.", "r²SCAN puts the filled 5f levels of plutonium too high and the empty ones too low, so the real gap may be much wider than r²SCAN's, as it was by 1.5 to 2 eV in our tests of three dioxides.", "With spin–orbit coupling a gap in r²SCAN is usually too narrow, so it needn't be nearer the real one than the gap without.", "r²SCAN can choose the wrong magnetic order, or give one to a crystal that really has none."], "caution": "Some of these results are doubtful; see the notes after them.", "values": {"neel_temperature_K": null}, "structure": {"cell": {"a": 6.889, "b": 7.08, "c": 7.047}, "sites": [["Cd", "4k", 0, 0, 0.2496], ["Pa", "2b", 0.5, 0, 0], ["Pu", "2c", 0.5, 0, 0.5], ["O", "4g", 0.2081, 0, 0], ["O", "4h", 0.2239, 0, 0.5], ["O", "8n", 0, 0.3191, 0.2706]], "relaxed_in": "r²SCAN", "starting_structure": "a calculated one from the Alexandria database"}, "ground_state": {"method": "r²SCAN", "program": "dft", "energy_above_hull_meV_per_atom": 43, "magnetic_order": "antiferromagnetic"}, "notes_on_the_results": {"notes": ["Because of the f moments of Pu, none of the figures below is given as a value.", "They are fitted to E = −Σ J e·e over pairs of unit vectors, so a positive J favours parallel spins. There are 4 couplings, out to 8.6 Å, which take in those of longer bonds. Of the couplings, 1 is too small to tell from none, and taken as none. The fit has no separate term for one bond within that reach, at 7.08 Å, so its coupling is either missing or taken in by others. The fit misses the energies by 0.00 meV per spin, where those energies span 0.83 meV per spin. The spins are Pu 1.0 μB, by the orders' net moments. Spin–orbit coupling is left out, and the functional describes the f moments of Pu badly, so what follows may be far from the truth.", "The chief couplings in meV, each with the first atom's number of such neighbours and how their spins lie: Pu–Pu −0.04 (4 at 4.94 Å, half opposed), −0.33 (2 at 6.89 Å, opposed), −0.04 (2 at 7.05 Å, opposed).", "All of one atom's couplings add up to: Pu +0.75 meV. In such a sum each counts as positive where it favours this order. In the model, parallel spins lie 0.83 meV per spin above this order, with the structure held.", "Cooled in UppASD, the model ends in a spiral or canted state, under 0.01 meV per spin below this order. That gain is 0.3% of the cooled state's energy. In that state the Pu–Pu pairs at 4.94 Å that are parallel in this order have a mean cosine of +0.17, and the Pu–Pu pairs at 4.94 Å that are opposed in this order have a mean cosine of −0.34. The gain is under twice what the fit misses its own energies by, so it doesn't show which state is really lower.", "In a classical Monte Carlo (UppASD) the cooled state orders at 0.59 K, against 2.9 K in mean field. That state isn't the collinear order that was calculated. In one direction the order has next to no stiffness, so the Monte Carlo's figure depends much on the shape of the sample that was simulated, and isn't given as a value. The Curie–Weiss temperature is −3.5 K for these classical spins.", "The remaining notes are on the crystal's structure and ground state.", "The ground state's moments on plutonium are the spins alone, without the orbital moments that spin–orbit coupling brings. The real moments on plutonium, and their order, may be quite different, or they may vanish."]}, "run_times": {"this_property": ["r²SCAN single point, 2 runs (24 atoms, 36 k-points, spin-polarised): 31 to 32 s each on 16 vCPUs (Intel Xeon).", "r²SCAN single point, 8 runs (24 atoms, spin-polarised): from 76 s (36 k-points) to 2.3 min (30 k-points) on 4 vCPUs (Intel Xeon), summing to 14 min.", "UppASD, classical Heisenberg Monte Carlo temperature scan with the model's ground state and spin waves (2 spins and 8 couplings per cell, supercells of some thousands of spins): 31 s on 16 vCPUs (Intel Xeon).", "Together these used 81 vCPU-minutes."]}}